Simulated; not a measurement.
{"molecule": "SiH3(CH2SiMe3)", "what": "How (trimethylsilylmethyl)silane ionises, takes up an electron and breaks into ions, in the gas", "formula": "C4H14Si2", "ligands": {"CH2SiMe3": "trimethylsilylmethyl"}, "about": "Each species is calculated as one molecule in vacuum, in its lowest form found. Molecules are chosen to fill series, and some have never been made.", "series": ["The ions of Si(CH2SiMe3)X3, in the gas", "The ions of SiH3X, in the gas", "Ions by the loss of X from Si(CH2SiMe3)X3, in the gas", "Ions by the loss of H from SiH3X, in the gas", "Ions by the loss of CH2SiMe3 from Si(CH2SiMe3)X3, in the gas", "Ions by the loss of X from SiH3X, in the gas"], "method": {"program": "PySCF 2.15.1, with density fitting. Our own code converges most of its orbitals, by direct minimisation, moves the atoms, and does some of its sums in a faster order.", "structures": "Relaxed in ωB97X-D3(BJ) and def2-TZVP (def2-SVP on C and H past 12 atoms), with core potentials beyond Kr, and with diffuse s and p functions for an anion. Differences of its forces gave the harmonic vibrations. Hirshfeld's charges and spins rest on spherical, spin-restricted Hartree–Fock atoms in their ground configurations, with fractional fillings.", "search": "A neutral's shapes, conformers and spins were searched with the learned potential OrbMol-v2, and then with DFT. Each ion was relaxed in its likely spins, first in def2-SVP, from the neutral's structure, from forms that the potential proposed and, with up to 8 atoms, from stretched and bent ones. It's the lowest form that any start reached, even if its bonds changed. Other isomers weren't searched for, and may lie lower.", "energies": "Differences of single points on those structures, with all electrons and scalar relativity (X2C), in x2c-TZVPPall with diffuse s, p and d functions (on H, x2c-TZVPall with a diffuse s). Each electronic state is the lowest found in ωB97X-D3(BJ), and the other methods start from it. Open shells are unrestricted, and so is a singlet where that was found to lower it. The main method is ωB97M-V, whose VV10 term is added after convergence, and B2GP-PLYP is a double hybrid. Each species has the spin that is lowest in ωB97M-V, unless all three other functionals put another lower. PBE0, and r²SCAN more so, tend to spread a hole or an extra electron too widely, which makes such ions too stable. An anion counts only if it holds its electron, in ωB97M-V and at its own structure, since the energy of one that doesn't depends on the basis.", "CCSD(T)": "On BHandHLYP's determinant of the same state, in x2c-QZVPPall with diffuse s to f functions (on H, x2c-TZVPPall with diffuse s and p). The empty orbitals are cut to the natural ones with fillings over about 10⁻⁴, and MP2 adds the rest. The valence is correlated, with the outer core of groups 1 to 12 and the filled d shell of groups 13 and 14. It isn't extrapolated to a complete basis.", "shared_terms": "Every method's value includes the same spin–orbit shift, from two-component X2C with Boettger's screening, in a split-valence basis, with 30% exact and 70% non-collinear Slater exchange, whose spin part is scaled where a transition metal's spin would otherwise change. In tests that scaling itself lowered a state by up to 0.14 eV (2% of an ionisation energy), and which states had it isn't recorded. The shift can also miss much of a degenerate level's lowering, which matters most in small radicals of heavy metals. Adiabatic values and thresholds are for 0 K, with the same unscaled zero-point energies. Vertical ones have none. An affinity is positive where the anion lies below the neutral.", "neutrals_whose_search_was_refined_in_PBE0-D3(BJ)_in_dft": ["SiH3(CH2SiMe3)", "SiH3", "CH2SiMe3"]}, "checks_against_measurements": ["On 58 measured vertical ionisation energies of main-group molecules (all closed-shell, and mostly halides, hydrides and organics), ωB97M-V is off by a mean of 0.14 eV (1.3%), which passes the limit of 3% that was set beforehand, as do its trends. It had no case like this one, so this counts as unchecked.", "On 34 measured adiabatic ionisation energies of main-group molecules (mostly small hydrides, halides and alkyls, and none of Ga, In, Sn or Zn), ωB97M-V is off by a mean of 0.16 eV (1.6%), which passes the limit of 3% that was set beforehand, as do its trends. It had no case like this one, so this counts as unchecked.", "On 16 measured thresholds of dissociative ionisation (of halomethanes, three hydrides and three carbonyls), ωB97M-V is off by a mean of 0.25 eV (2.1%), which passes the limit of 3% that was set beforehand, as do its trends. It had no case like this one, so this counts as unchecked.", "Vertical affinities and the other thresholds have no check of their own."], "check_of_the_search": "120 of these molecules, of up to 25 atoms, were drawn at random and calculated again from other starts, with twice the search. Of 63 main-group ones, 59 kept their ionisation energies and adiabatic affinity within 0.05 eV (about 0.5% of an ionisation energy), and in 1 a value changed by over 0.2 eV or only one search found the ion. Of 57 with a transition metal, 54 kept their ionisation energies and adiabatic affinity within 0.05 eV (about 0.5% of an ionisation energy), and in none a value changed by over 0.2 eV or only one search found the ion.", "check_in_a_second_code": "Psi4 1.11 repeated ωB97M-V's single points for 56 small molecules drawn at random, from its own first guess and with no search for the electronic state. Of 99 adiabatic ionisation energies and affinities, 88 agree within 0.02 eV (about 0.2% of an ionisation energy, or 1% of an affinity), and 9 differ by over 0.1 eV. In 8 of those Psi4's total energies are the higher, as they would be if it stopped in a higher state. The median difference is 0.3 meV. ", "ionisation": {"vertical_ionisation_energy": {"eV": {"ωB97M-V": 10.17, "PBE0-D3(BJ)": 9.87, "r²SCAN-D4": 9.66, "B2GP-PLYP-D3(BJ)": 10.14, "CCSD(T)": 10.29}, "agreement": "They agree on its sign, and span 0.63 eV (6% of ωB97M-V's).", "of_which_eV": {"spin–orbit": 0.0}}, "adiabatic_ionisation_energy": {"eV": {"ωB97M-V": 9.21, "PBE0-D3(BJ)": 9.02, "r²SCAN-D4": 8.9, "B2GP-PLYP-D3(BJ)": 9.19, "CCSD(T)": 9.33}, "agreement": "They agree on its sign, and span 0.43 eV (5% of ωB97M-V's).", "of_which_eV": {"zero-point": -0.05, "spin–orbit": 0.0}}, "the_ion's_relaxation_from_the_neutral's_structure_in_ωB97M-V_eV": -0.91, "the_orbital_that_is_emptied_in_ωB97M-V": {"percent_on": {"C 2p": 63, "Si 3p": 21, "H 1s": 12}, "rms_radius_Å": 2.2, "without_that_electron_it_is_a": "doublet"}}, "attachment": {"notes": ["At the neutral's structure, SiH3(CH2SiMe3)⁻ isn't bound in these calculations, so no vertical affinity is given.", "No form of SiH3(CH2SiMe3)⁻ was found that holds its electron and lies less than 1 eV above SiH3(CH2SiMe3), in ωB97X-D3(BJ) and without zero-point energy."]}, "breaking": {"a_threshold_is": "The least energy that an electron has to bring, for two parts at rest in their lowest forms. An ion can appear later than that, since no barrier or rate of breaking is calculated, and attachment happens only at the molecule's resonances, which aren't calculated either. A negative threshold means that the step gives out energy. To break a bond into neutrals or an ion pair, an electron usually has to excite the molecule first, which can take several eV more than the energy given. Only the breaks that are listed were calculated, and another, such as one within a ligand or the loss of H2 or HX, may need less.", "breaks": [{"parts": [{"species": "SiH2(CH2SiMe3)", "name": "dihydrido(trimethylsilylmethyl)silicon", "spins": {"SiH2(CH2SiMe3)": "doublet", "SiH2(CH2SiMe3)⁺": "singlet", "SiH2(CH2SiMe3)⁻": "singlet"}, "in_ωB97M-V_eV": {"adiabatic ionisation energy, to SiH2(CH2SiMe3)⁺ (rearranged)": 5.98, "adiabatic electron affinity": 1.36}, "notes": ["SiH2(CH2SiMe3)⁺ has 1 stretched or broken Si–C bond (2.97 Å) and 1 new Si–C contact at a bonding distance (1.88 Å).", "In the search's def2-SVP, the lowest form with the neutral's bonds is a singlet 0.6 eV higher, which may not be a minimum."]}, {"species": "H", "name": "hydrogen atom", "spins": {"H": "doublet", "H⁺": "singlet", "H⁻": "singlet"}, "in_ωB97M-V_eV": {"adiabatic ionisation energy": 13.45, "adiabatic electron affinity": 0.76}}], "thresholds": [{"bond dissociation energy at 0 K": "SiH3(CH2SiMe3) → SiH2(CH2SiMe3) + H", "eV": {"ωB97M-V": 3.92, "PBE0-D3(BJ)": 3.68, "r²SCAN-D4": 3.69, "B2GP-PLYP-D3(BJ)": 3.8, "CCSD(T)": 3.9}, "agreement": "They agree on its sign, and span 0.24 eV (6% of ωB97M-V's).", "of_which_eV": {"zero-point": -0.26, "spin–orbit": 0.0}}, {"dissociative ionisation": "e⁻ + SiH3(CH2SiMe3) → SiH2(CH2SiMe3)⁺ (rearranged) + H + 2 e⁻", "eV": {"ωB97M-V": 9.91, "PBE0-D3(BJ)": 9.82, "r²SCAN-D4": 9.89, "B2GP-PLYP-D3(BJ)": 9.89, "CCSD(T)": 10.08}, "agreement": "They agree on its sign, and span 0.26 eV (3% of ωB97M-V's).", "of_which_eV": {"zero-point": -0.23, "spin–orbit": 0.0}, "dissociation_energy_of_SiH3(CH2SiMe3)⁺_into_these_in_ωB97M-V_eV": 0.7}, {"dissociative ionisation": "e⁻ + SiH3(CH2SiMe3) → SiH2(CH2SiMe3) + H⁺ + 2 e⁻", "eV": {"ωB97M-V": 17.38, "PBE0-D3(BJ)": 17.32, "r²SCAN-D4": 17.3, "B2GP-PLYP-D3(BJ)": 17.38, "CCSD(T)": 17.5}, "agreement": "They agree on its sign, and span 0.20 eV (1% of ωB97M-V's).", "of_which_eV": {"zero-point": -0.26, "spin–orbit": 0.0}, "dissociation_energy_of_SiH3(CH2SiMe3)⁺_into_these_in_ωB97M-V_eV": 8.17}, {"dissociative attachment": "e⁻ + SiH3(CH2SiMe3) → SiH2(CH2SiMe3)⁻ + H", "eV": {"ωB97M-V": 2.56, "PBE0-D3(BJ)": 2.51, "r²SCAN-D4": 2.55, "B2GP-PLYP-D3(BJ)": 2.64, "CCSD(T)": 2.57}, "agreement": "They agree on its sign, and span 0.13 eV (5% of ωB97M-V's).", "of_which_eV": {"zero-point": -0.32, "spin–orbit": 0.0}}, {"dissociative attachment": "e⁻ + SiH3(CH2SiMe3) → SiH2(CH2SiMe3) + H⁻", "eV": {"ωB97M-V": 3.16, "PBE0-D3(BJ)": 3.1, "r²SCAN-D4": 3.02, "B2GP-PLYP-D3(BJ)": 3.3, "CCSD(T)": 3.18}, "agreement": "They agree on its sign, and span 0.28 eV (9% of ωB97M-V's).", "of_which_eV": {"zero-point": -0.26, "spin–orbit": 0.0}}, {"ion pair": "e⁻ + SiH3(CH2SiMe3) → SiH2(CH2SiMe3)⁺ (rearranged) + H⁻ + e⁻", "eV": {"ωB97M-V": 9.15, "PBE0-D3(BJ)": 9.24, "r²SCAN-D4": 9.22, "B2GP-PLYP-D3(BJ)": 9.38, "CCSD(T)": 9.36}, "agreement": "They agree on its sign, and span 0.23 eV (3% of ωB97M-V's).", "of_which_eV": {"zero-point": -0.23, "spin–orbit": 0.0}}]}, {"parts": [{"species": "SiH3", "name": "silyl radical", "spins": {"SiH3": "doublet", "SiH3⁺": "singlet", "SiH3⁻": "singlet"}, "in_ωB97M-V_eV": {"adiabatic ionisation energy": 7.97, "adiabatic electron affinity": 1.45}}, {"species": "CH2SiMe3", "name": "trimethylsilylmethyl radical", "spins": {"CH2SiMe3": "doublet", "CH2SiMe3⁺": "singlet", "CH2SiMe3⁻": "singlet"}, "in_ωB97M-V_eV": {"adiabatic ionisation energy, to CH2SiMe3⁺ (rearranged)": 6.34, "adiabatic electron affinity": 0.87}, "notes": ["CH2SiMe3⁺ has 1 new C–C contact at a bonding distance (1.57 Å).", "In the search's def2-SVP, the lowest form with the neutral's bonds is a triplet 3.3 eV higher, which may not be a minimum."]}], "thresholds": [{"bond dissociation energy at 0 K": "SiH3(CH2SiMe3) → SiH3 + CH2SiMe3", "eV": {"ωB97M-V": 3.81, "PBE0-D3(BJ)": 3.63, "r²SCAN-D4": 3.44, "B2GP-PLYP-D3(BJ)": 3.71, "CCSD(T)": 3.74}, "agreement": "They agree on its sign, and span 0.37 eV (10% of ωB97M-V's).", "of_which_eV": {"zero-point": -0.23, "spin–orbit": 0.0}}, {"dissociative ionisation": "e⁻ + SiH3(CH2SiMe3) → SiH3⁺ + CH2SiMe3 + 2 e⁻", "eV": {"ωB97M-V": 11.78, "PBE0-D3(BJ)": 11.85, "r²SCAN-D4": 11.78, "B2GP-PLYP-D3(BJ)": 11.72, "CCSD(T)": 11.84}, "agreement": "They agree on its sign, and span 0.13 eV (1% of ωB97M-V's).", "of_which_eV": {"zero-point": -0.2, "spin–orbit": 0.0}, "dissociation_energy_of_SiH3(CH2SiMe3)⁺_into_these_in_ωB97M-V_eV": 2.58}, {"dissociative ionisation": "e⁻ + SiH3(CH2SiMe3) → SiH3 + CH2SiMe3⁺ (rearranged) + 2 e⁻", "eV": {"ωB97M-V": 10.16, "PBE0-D3(BJ)": 10.02, "r²SCAN-D4": 10.0, "B2GP-PLYP-D3(BJ)": 10.16, "CCSD(T)": 10.27}, "agreement": "They agree on its sign, and span 0.27 eV (3% of ωB97M-V's).", "of_which_eV": {"zero-point": -0.09, "spin–orbit": 0.0}, "dissociation_energy_of_SiH3(CH2SiMe3)⁺_into_these_in_ωB97M-V_eV": 0.95}, {"dissociative attachment": "e⁻ + SiH3(CH2SiMe3) → SiH3⁻ + CH2SiMe3", "eV": {"ωB97M-V": 2.36, "PBE0-D3(BJ)": 2.31, "r²SCAN-D4": 2.17, "B2GP-PLYP-D3(BJ)": 2.46, "CCSD(T)": 2.37}, "agreement": "They agree on its sign, and span 0.29 eV (12% of ωB97M-V's).", "of_which_eV": {"zero-point": -0.28, "spin–orbit": 0.0}}, {"dissociative attachment": "e⁻ + SiH3(CH2SiMe3) → SiH3 + CH2SiMe3⁻", "eV": {"ωB97M-V": 2.94, "PBE0-D3(BJ)": 2.91, "r²SCAN-D4": 2.75, "B2GP-PLYP-D3(BJ)": 2.92, "CCSD(T)": 2.83}, "agreement": "They agree on its sign, and span 0.19 eV (6% of ωB97M-V's).", "of_which_eV": {"zero-point": -0.28, "spin–orbit": 0.0}}, {"ion pair": "e⁻ + SiH3(CH2SiMe3) → SiH3⁻ + CH2SiMe3⁺ (rearranged) + e⁻", "eV": {"ωB97M-V": 8.71, "PBE0-D3(BJ)": 8.7, "r²SCAN-D4": 8.73, "B2GP-PLYP-D3(BJ)": 8.92, "CCSD(T)": 8.89}, "agreement": "They agree on its sign, and span 0.22 eV (3% of ωB97M-V's).", "of_which_eV": {"zero-point": -0.14, "spin–orbit": 0.0}}]}], "notes": ["In ωB97M-V the lowest dissociative ionisation here is e⁻ + SiH3(CH2SiMe3) → SiH2(CH2SiMe3)⁺ (rearranged) + H + 2 e⁻, at 9.91 eV. It's the lowest in the other methods too.", "Of the thresholds given, the lowest whose ion keeps its own bonds is e⁻ + SiH3(CH2SiMe3) → SiH3⁺ + CH2SiMe3 + 2 e⁻, at 11.78 eV.", "In ωB97M-V the lowest dissociative attachment here is e⁻ + SiH3(CH2SiMe3) → SiH3⁻ + CH2SiMe3, at 2.36 eV. It's the lowest in the other methods too."]}, "structures": [{"species": "SiH3(CH2SiMe3)", "spin": "singlet", "in_ωB97X-D3(BJ)": {"parts": [{"part": "Si", "count": 1, "Hirshfeld_charge_e": 0.3}, {"part": "H", "count": 3, "distances_Å": {"Si–H": 1.489}, "Hirshfeld_charge_e": -0.08}, {"part": "CH2SiMe3", "count": 1, "distances_Å": {"Si–C": 1.862}, "Hirshfeld_charge_e": -0.05}], "angles_degrees": {"C–Si–H": [111, 112], "H–Si–H": [108]}, "zero_point_energy_eV": 4.468, "atoms_Å": "Si 0.000 0.000 0.000; H 0.836 0.277 -1.201; H -1.086 1.017 0.040; H 0.854 0.196 1.203; C -0.994 -1.856 3.014; Si -1.862 -2.146 1.380; C -2.358 -3.948 1.248; C -3.391 -1.068 1.278; C -0.703 -1.724 -0.036; H -0.737 -0.794 3.153; H -1.637 -2.159 3.856; H -0.060 -2.437 3.077; H -1.477 -4.607 1.308; H -3.047 -4.231 2.060; H -2.865 -4.150 0.290; H -3.141 -0.001 1.384; H -4.105 -1.328 2.076; H -3.905 -1.199 0.311; H 0.137 -2.441 -0.033; H -1.243 -1.866 -0.987"}}, {"species": "SiH3(CH2SiMe3)⁺", "spin": "doublet", "⟨S²⟩_in_ωB97M-V": 0.75, "starts_relaxed": {"by the learned potential": 24, "by DFT": 2}, "in_ωB97X-D3(BJ)": {"parts": [{"part": "Si", "count": 1, "Hirshfeld_charge_e": 0.42, "Hirshfeld_spin": 0.11}, {"part": "H", "count": 1, "distances_Å": {"Si–H": 1.487}, "Hirshfeld_charge_e": -0.02, "Hirshfeld_spin": 0.07}, {"part": "H", "count": 2, "distances_Å": {"Si–H": 1.475}, "Hirshfeld_charge_e": -0.04, "Hirshfeld_spin": 0.0}, {"part": "CH2SiMe3", "count": 1, "distances_Å": {"Si–C": 1.932}, "Hirshfeld_charge_e": 0.68, "Hirshfeld_spin": 0.83}], "angles_degrees": {"C–Si–H": [98, 108, 111], "H–Si–H": [113, 114]}, "zero_point_energy_eV": 4.416, "atoms_Å": "Si 0.000 0.000 0.000; H 0.447 0.359 -1.372; H -1.001 0.942 0.535; H 1.104 -0.259 0.939; C -1.052 -1.468 2.763; Si -1.989 -1.844 1.221; C -2.203 -3.683 0.910; C -3.515 -0.851 0.944; C -0.826 -1.691 -0.437; H -0.896 -0.391 2.924; H -1.657 -1.834 3.611; H -0.081 -1.984 2.802; H -1.274 -4.253 1.047; H -2.915 -3.963 1.712; H -2.660 -3.915 -0.061; H -3.345 0.229 1.066; H -4.259 -1.152 1.703; H -3.957 -1.036 -0.046; H -0.079 -2.491 -0.532; H -1.530 -1.703 -1.280"}}], "run_times": ["ωB97X-D3(BJ) relaxations of a neutral species, with its vibrations, and its single points in four functionals and with spin–orbit coupling, and its ions at that structure, its Hartree–Fock orbitals and its dipole in small fields, in PySCF, 2 runs (19 to 20 atoms): 582 to 819 s each on 8 vCPUs (AMD EPYC).", "CCSD(T) in a quadruple-zeta basis, in PySCF, 9 runs (19 to 20 atoms): 258 to 2,903 s each on 16 vCPUs (AMD EPYC, Intel Xeon).", "search over the ions' shapes, conformers and spins, with the learned potential OrbMol-v2, 4 runs (4 to 20 atoms): 14 to 232 s each on 4 vCPUs (AMD EPYC, Intel Xeon).", "ωB97X-D3(BJ) relaxations of a cation, with its vibrations, and its single points in four functionals and with spin–orbit coupling, in PySCF, 2 runs (19 to 20 atoms): 472 to 714 s each on 8 vCPUs (AMD EPYC, Intel Xeon).", "ωB97X-D3(BJ) relaxations of an anion, in PySCF (20 atoms): 372 s on 8 vCPUs (AMD EPYC).", "search over shapes, conformers and spins, with the learned potential OrbMol-v2 (19 atoms): 41 s on 4 vCPUs (AMD EPYC).", "ωB97X-D3(BJ) relaxations of an anion, with its vibrations, and its single points in four functionals and with spin–orbit coupling, in PySCF (19 atoms): 508 s on 8 vCPUs (AMD EPYC).", "ωB97X-D3(BJ) relaxations of a neutral species, with its vibrations, and its single points in four functionals and with spin–orbit coupling, and its ions at that structure, its Hartree–Fock orbitals and its dipole in small fields, in PySCF, 3 runs (1 to 16 atoms): 6 to 554 s each on 4 vCPUs (AMD EPYC, Intel Xeon).", "CCSD(T) in a quadruple-zeta basis, in PySCF, 6 runs (1 to 4 atoms): 4 to 25 s each on 4 vCPUs (AMD EPYC).", "ωB97X-D3(BJ) relaxations of a cation, with its vibrations, and its single points in four functionals and with spin–orbit coupling, in PySCF, 3 runs (1 to 16 atoms): 4 to 378 s each on 4 vCPUs (AMD EPYC).", "ωB97X-D3(BJ) relaxations of an anion, with its vibrations, and its single points in four functionals and with spin–orbit coupling, in PySCF, 3 runs (1 to 16 atoms): 4 to 624 s each on 4 vCPUs (AMD EPYC).", "CCSD(T) in a quadruple-zeta basis, in PySCF, 6 runs (16 atoms): 164 to 1,027 s each on 8 vCPUs (AMD EPYC)."]}